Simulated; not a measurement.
{"formula": "C15H9F5N2O2SSe", "space_group": "P-1", "property": "relaxed structure and formation energy", "method": {"name": "r²SCAN+rVV10", "program": "dft", "known_error": "On molecular and organic crystals with hydrogen in our tests, none with a Hubbard U, it put 14 formation energies 0.1 eV per atom below their measured enthalpies, and made volumes 5% too small, on average. Its competing phases and elements may have used any of our builds. Put on one zero, their energies agreed within 0.13 meV per atom in nine of ten, but about one magnetic run in fifty ended in another state."}, "notes": ["The hull is built from a list of measured and predicted phases of these elements, in the same method. Most of those were relaxed by a learned potential and then loosely by DFT, which in a few left the potential's cell as it was.", "The formation energy leaves out zero-point energy, which matters with so much hydrogen.", "The cohesive energy is relative to free atoms, and not to free molecules.", "An organic compound can lie far above the hull and still keep, since its bonds change only over high barriers.", "The groups are judged by their atoms' distances, and leave out bonds to metals.", "A label such as C1 counts that element's sites, in the structure's order.", "Our list of phases has no other structure of this formula, so none was compared."], "caution": "Some of these results are doubtful; see the notes after them.", "structure": {"cell": {"a": 7.765, "b": 10.314, "c": 11.209, "alpha": 109.59, "beta": 108.15, "gamma": 100.92}, "sites": [["C", "2i", 0.0015, 0.3828, 0.3086], ["C", "2i", 0.0252, 0.8049, 0.6091], ["C", "2i", 0.0742, 0.3335, 0.41], ["C", "2i", 0.1652, 0.704, 0.8095], ["C", "2i", 0.1671, 0.9746, 0.1264], ["C", "2i", 0.1925, 0.8884, 0.7273], ["C", "2i", 0.1908, 0.9243, 0.2288], ["C", "2i", 0.2492, 0.4289, 0.5346], ["C", "2i", 0.2643, 0.8413, 0.8293], ["C", "2i", 0.274, 0.1158, 0.1616], ["C", "2i", 0.3215, 0.0114, 0.3645], ["C", "2i", 0.3369, 0.393, 0.6403], ["C", "2i", 0.4052, 0.2065, 0.2977], ["C", "2i", 0.4297, 0.1518, 0.3983], ["C", "2i", 0.4834, 0.6445, 0.6637], ["H", "2i", 0.0239, 0.1517, 0.4658], ["H", "2i", 0.0776, 0.4907, 0.3247], ["H", "2i", 0.07, 0.9047, 0.0201], ["H", "2i", 0.2208, 0.6642, 0.8863], ["H", "2i", 0.2589, 0.1543, 0.081], ["H", "2i", 0.2973, 0.2914, 0.6489], ["H", "2i", 0.3365, 0.9722, 0.444], ["H", "2i", 0.3959, 0.9084, 0.9194], ["H", "2i", 0.4682, 0.7782, 0.4964], ["O", "2i", 0.2523, 0.0614, 0.6443], ["O", "2i", 0.4412, 0.1077, 0.8526], ["N", "2i", 0.3027, 0.0291, 0.7429], ["N", "2i", 0.3327, 0.566, 0.5492], ["Se", "2i", 0.4506, 0.4544, 0.2223], ["S", "2i", 0.0475, 0.7424, 0.1849], ["F", "2i", 0.0308, 0.791, 0.3313], ["F", "2i", 0.0824, 0.4181, 0.8539], ["F", "2i", 0.0518, 0.6787, 0.0351], ["F", "2i", 0.149, 0.2273, 0.8808], ["F", "2i", 0.2324, 0.6993, 0.2473]], "relaxed_in": "r²SCAN+rVV10", "before_relaxation": {"source": "a measured one from the Crystallography Open Database", "space_group": "P-1", "cell": {"a": 7.911, "b": 10.425, "c": 11.609, "alpha": 109.18, "beta": 109.09, "gamma": 100.49}, "sites": [["C", "2i", 0.0115, 0.3825, 0.3166], ["C", "2i", 0.0264, 0.8014, 0.6035], ["C", "2i", 0.0743, 0.334, 0.4145], ["C", "2i", 0.151, 0.7027, 0.8008], ["C", "2i", 0.18, 0.9799, 0.13], ["C", "2i", 0.1848, 0.8827, 0.721], ["C", "2i", 0.201, 0.9322, 0.2307], ["C", "2i", 0.2481, 0.4286, 0.5408], ["C", "2i", 0.2494, 0.8378, 0.821], ["C", "2i", 0.2836, 0.1194, 0.1641], ["C", "2i", 0.324, 0.0217, 0.3627], ["C", "2i", 0.3325, 0.3929, 0.6443], ["C", "2i", 0.4071, 0.2121, 0.2956], ["C", "2i", 0.4286, 0.1601, 0.3955], ["C", "2i", 0.4798, 0.6401, 0.6667], ["H", "2i", 0.0137, 0.1639, 0.4636], ["H", "2i", 0.0794, 0.4747, 0.3291], ["H", "2i", 0.0962, 0.9182, 0.0395], ["H", "2i", 0.1942, 0.6678, 0.8673], ["H", "2i", 0.2699, 0.1527, 0.0957], ["H", "2i", 0.2882, 0.303, 0.6465], ["H", "2i", 0.3365, 0.9879, 0.4307], ["H", "2i", 0.3585, 0.8978, 0.9016], ["H", "2i", 0.4848, 0.7796, 0.5143], ["O", "2i", 0.2571, 0.0541, 0.6419], ["O", "2i", 0.4226, 0.1054, 0.8503], ["N", "2i", 0.296, 0.0248, 0.7393], ["N", "2i", 0.3333, 0.5643, 0.5543], ["Se", "2i", 0.4574, 0.4575, 0.2219], ["S", "2i", 0.0679, 0.7507, 0.1888], ["F", "2i", 0.022, 0.8003, 0.3156], ["F", "2i", 0.0505, 0.408, 0.8474], ["F", "2i", 0.1008, 0.6881, 0.0593], ["F", "2i", 0.1233, 0.2326, 0.8962], ["F", "2i", 0.2472, 0.7232, 0.2726]]}}, "values": {"formation_energy_eV_per_atom": -0.287, "energy_above_hull_meV_per_atom": 424, "cohesive_energy_eV_per_atom": 4.92, "band_gap_eV": 2.0, "gap_is_direct": false, "least_direct_gap_eV": 2.01, "density_g_per_cm3": 1.99, "volume_Å3_per_atom": 10.84, "magnetic_order": "none", "covalent_groups_of_non_metals_per_formula_unit": {"C15H9F5N2O2SSe": 1}, "dimensions_of_bonding": 0, "is_polar": false, "nearest_neighbours_Å": {"C–H": 1.08, "O–N": 1.23, "C–N": 1.3, "C–C": 1.37, "S–F": 1.6, "C–Se": 1.84}, "neighbours": {"C1, C2, C4, C5, C9, C10, C11 and C14": "1 H at 1.08 to 1.09 Å and 2 C at 1.38 to 1.40 Å (C–C–C 118 to 121°)", "C3 and C13": "3 C at 1.40 to 1.47 Å", "C6 and C8": "2 C at 1.37 to 1.47 Å and 1 N at 1.37 to 1.46 Å", "C7": "2 C at 1.39 Å (121° apart) and 1 S at 1.80 Å", "C12": "1 H at 1.08 Å, 1 C at 1.37 Å and 1 Se at 1.84 Å (C–C–Se 111°)", "C15": "1 N at 1.30 Å, 1 C at 1.45 Å (N–C–C 124°) and 1 Se at 1.90 Å", "H1, H2, H3, H4, H5, H6, H7, H8 and H9": "1 C at 1.08 to 1.09 Å", "O1 and O2": "1 N at 1.23 Å", "N1": "2 O at 1.23 Å (124° apart) and 1 C at 1.46 Å", "N2": "2 C at 1.30 and 1.37 Å (114° apart)", "Se": "2 C at 1.84 and 1.90 Å (85° apart)", "S": "5 F (4 at 1.60 and 1 at 1.61 Å) and 1 C at 1.80 Å", "F1, F2, F3, F4 and F5": "1 S at 1.60 to 1.61 Å"}, "lowest_mixture_of_other_formulas": [{"formula": "NH4(HF)3F", "space_group": "R3c", "share_of_atoms": 0.4, "formation_energy_eV_per_atom": -1.365, "structure_is_from": "the Materials Project"}, {"formula": "C", "share_of_atoms": 0.4}, {"formula": "CO2", "space_group": "Pa-3", "share_of_atoms": 0.086, "formation_energy_eV_per_atom": -1.384, "structure_is_from": "the Materials Project"}, {"formula": "NH4HF2", "space_group": "Pmna", "share_of_atoms": 0.038, "formation_energy_eV_per_atom": -1.183, "structure_is_from": "the Materials Project"}, {"formula": "S", "share_of_atoms": 0.029}, {"formula": "Se", "share_of_atoms": 0.029}, {"formula": "N2", "space_group": "P4_2/mnm", "share_of_atoms": 0.019, "formation_energy_eV_per_atom": -0.047, "structure_is_from": "the Materials Project"}], "energy_above_that_mixture_meV_per_atom": 424}, "measured": ["Measured at 125 K: a = 7.911 Å, b = 10.425 Å, c = 11.609 Å, α = 109.18°, β = 109.09° and γ = 100.49° (Hua et al., The Journal of organic chemistry, 2014; COD 4029306). The relaxed volume is 6.1% smaller. In the measured cell, the relaxed fractional coordinates put the farthest atom 0.37 Å from its measured place."], "notes_on_the_results": {"notes": ["DFT reaches this structure both by itself and after a learned potential has taken the relaxation's first steps. No distortion of lower symmetry was looked for, except any that an order of spins or orbitals brings, so the crystal may be unstable against one.", "Its volume ends 6% smaller than in the measured structure from which it began. The calculation leaves out thermal and zero-point expansion.", "The strongest bonds, judged by their lengths, form separate C₁₅H₉O₂N₂SeSF₅ groups, and the shortest contact between those is H–H at 2.04 Å. Between atoms other than H it is N–F at 2.82 Å.", "The formation energy is relative to graphite, H₂ molecules, O₂ molecules, N₂ molecules, trigonal Se, orthorhombic S₈ and F₂ molecules.", "No moments survive from a start with parallel spins.", "The band gap is indirect, from the zone-boundary point k = (0.5, 0, 0) to Γ. The least direct gap lies at Γ. Here k is in the reciprocal axes of the conventional cell.", "In our tests on crystals of molecules, so narrow a gap in r²SCAN+rVV10 was typically 25 to 40% narrower than HSE06's, which may itself be too narrow."]}, "run_times": {"relaxation_and_ground_state": ["The learned potential PET-MAD, first guess at the structure, which DFT may not use (70 atoms): 58 s on 4 vCPUs (AMD EPYC).", "r²SCAN+rVV10 single point, 2 runs (70 atoms, 12 k-points, spin-polarised): 17 to 20 s each on 16 vCPUs (Intel Xeon).", "r²SCAN+rVV10 relaxation, 4 runs (70 atoms): from 20 s (12 k-points, 2 steps) to 1.7 min (12 k-points, 22 steps) on 16 vCPUs (Intel Xeon), summing to 3.5 min.", "r²SCAN+rVV10 single point with band energies, 2 runs (70 atoms, 12 k-points): 25 s (bands at 30 k-points) and 32 s (bands at 64 k-points) on 16 vCPUs (Intel Xeon).", "Together these used 84 vCPU-minutes."]}}